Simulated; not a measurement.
{"series": "Responses to fields and strains: GaN with n Y on cation sites, in a cell of 48 formula units, as a film at -1% strain", "what_changes": "the number n", "about": "These values are gathered from the members' own records, and the series may have further members that aren't given here. A pair of members is compared in the methods that have both. The methods disagree on it if two put it in opposite orders, each by more than any stated margin, and it's otherwise too close to tell if one is within that margin. Signs are counted likewise. A percentage is null where the mean size is within the margin. Agreement between methods doesn't show that they're right.", "quantities": [{"quantity": "the wurtzite phase's static permittivity along c", "methods_and_checks": ["DFT, for one domain at 0 K, from structures that the learned potential PET-MAD proposed. Each functional has its own relaxations. Against measurements, the static permittivity of stress-free cells in r²SCAN+rVV10 had errors of +0 to +1% (2 values) in GaN."], "members": [{"member": "n = 0 (Ga48N48)", "r²SCAN+rVV10": 10.42, "r²SCAN": 10.52, "PBEsol": 11.04, "LDA": 10.57}, {"member": "n = 4 (Ga44Y4N48)", "r²SCAN+rVV10": 11.34, "r²SCAN": 11.44, "PBEsol": 11.99, "LDA": 11.52}, {"member": "n = 8 (Ga40Y8N48)", "r²SCAN+rVV10": 12.2, "r²SCAN": 12.31, "PBEsol": 12.89, "LDA": 12.43}, {"member": "n = 16 (Ga32Y16N48)", "r²SCAN+rVV10": 14.26, "r²SCAN": 14.36, "PBEsol": 14.99, "LDA": 14.54}], "agreement": {"margin": 0.05, "all methods": {"on_each_member's_sign": {"agree": 4, "disagree": 0}, "on_each_pair's_order": {"agree": 6, "disagree": 0}}, "r²SCAN against r²SCAN+rVV10": {"on_each_member's_sign": {"agree": 4, "disagree": 0}, "on_each_pair's_order": {"agree": 6, "disagree": 0}, "mean_difference": 0.103, "mean_absolute_difference_as_percent_of_the_mean_size": 0.9, "mean_absolute_difference_in_changes_between_members_as_percent_of_their_mean_size": 0.2}, "PBEsol against r²SCAN+rVV10": {"on_each_member's_sign": {"agree": 4, "disagree": 0}, "on_each_pair's_order": {"agree": 6, "disagree": 0}, "mean_difference": 0.673, "mean_absolute_difference_as_percent_of_the_mean_size": 5.6, "mean_absolute_difference_in_changes_between_members_as_percent_of_their_mean_size": 3.0}, "LDA against r²SCAN+rVV10": {"on_each_member's_sign": {"agree": 4, "disagree": 0}, "on_each_pair's_order": {"agree": 6, "disagree": 0}, "mean_difference": 0.21, "mean_absolute_difference_as_percent_of_the_mean_size": 1.7, "mean_absolute_difference_in_changes_between_members_as_percent_of_their_mean_size": 3.6}}}, {"quantity": "the wurtzite phase's e33, in C/m²", "methods_and_checks": ["DFT, for one domain at 0 K, from structures that the learned potential PET-MAD proposed. Each functional has its own relaxations. This quantity wasn't checked against measurements in GaN."], "members": [{"member": "n = 0 (Ga48N48)", "r²SCAN+rVV10": 0.69, "r²SCAN": 0.62, "PBEsol": 0.65, "LDA": 0.71}, {"member": "n = 4 (Ga44Y4N48)", "r²SCAN+rVV10": 0.96, "r²SCAN": 0.9, "PBEsol": 0.92, "LDA": 1.0}, {"member": "n = 8 (Ga40Y8N48)", "r²SCAN+rVV10": 1.13, "r²SCAN": 1.07, "PBEsol": 1.11, "LDA": 1.18}, {"member": "n = 16 (Ga32Y16N48)", "r²SCAN+rVV10": 1.63, "r²SCAN": 1.56, "PBEsol": 1.63, "LDA": 1.71}], "agreement": {"margin": 0.015, "all methods": {"on_each_member's_sign": {"agree": 4, "disagree": 0}, "on_each_pair's_order": {"agree": 6, "disagree": 0}}, "r²SCAN against r²SCAN+rVV10": {"on_each_member's_sign": {"agree": 4, "disagree": 0}, "on_each_pair's_order": {"agree": 6, "disagree": 0}, "mean_difference": -0.065, "mean_absolute_difference_as_percent_of_the_mean_size": 5.9, "mean_absolute_difference_in_changes_between_members_as_percent_of_their_mean_size": 1.3}, "PBEsol against r²SCAN+rVV10": {"on_each_member's_sign": {"agree": 4, "disagree": 0}, "on_each_pair's_order": {"agree": 6, "disagree": 0}, "mean_difference": -0.025, "mean_absolute_difference_as_percent_of_the_mean_size": 2.3, "mean_absolute_difference_in_changes_between_members_as_percent_of_their_mean_size": 4.7}, "LDA against r²SCAN+rVV10": {"on_each_member's_sign": {"agree": 4, "disagree": 0}, "on_each_pair's_order": {"agree": 6, "disagree": 0}, "mean_difference": 0.0475, "mean_absolute_difference_as_percent_of_the_mean_size": 4.3, "mean_absolute_difference_in_changes_between_members_as_percent_of_their_mean_size": 6.4}}}, {"quantity": "the wurtzite phase's d33 with its plane clamped, in pm/V", "methods_and_checks": ["DFT, for one domain at 0 K, from structures that the learned potential PET-MAD proposed. Each functional has its own relaxations. This quantity wasn't checked against measurements in GaN."], "members": [{"member": "n = 0 (Ga48N48)", "r²SCAN+rVV10": 1.62, "r²SCAN": 1.48, "PBEsol": 1.61, "LDA": 1.65}, {"member": "n = 4 (Ga44Y4N48)", "r²SCAN+rVV10": 2.74, "r²SCAN": 2.59, "PBEsol": 2.79, "LDA": 2.83}, {"member": "n = 8 (Ga40Y8N48)", "r²SCAN+rVV10": 3.76, "r²SCAN": 3.59, "PBEsol": 3.9, "LDA": 3.91}, {"member": "n = 16 (Ga32Y16N48)", "r²SCAN+rVV10": 7.17, "r²SCAN": 6.88, "PBEsol": 7.61, "LDA": 7.53}], "agreement": {"margin": 0.05, "all methods": {"on_each_member's_sign": {"agree": 4, "disagree": 0}, "on_each_pair's_order": {"agree": 6, "disagree": 0}}, "r²SCAN against r²SCAN+rVV10": {"on_each_member's_sign": {"agree": 4, "disagree": 0}, "on_each_pair's_order": {"agree": 6, "disagree": 0}, "mean_difference": -0.188, "mean_absolute_difference_as_percent_of_the_mean_size": 4.9, "mean_absolute_difference_in_changes_between_members_as_percent_of_their_mean_size": 2.7}, "PBEsol against r²SCAN+rVV10": {"on_each_member's_sign": {"agree": 4, "disagree": 0}, "on_each_pair's_order": {"agree": 6, "disagree": 0}, "mean_difference": 0.155, "mean_absolute_difference_as_percent_of_the_mean_size": 4.2, "mean_absolute_difference_in_changes_between_members_as_percent_of_their_mean_size": 8.1}, "LDA against r²SCAN+rVV10": {"on_each_member's_sign": {"agree": 4, "disagree": 0}, "on_each_pair's_order": {"agree": 6, "disagree": 0}, "mean_difference": 0.158, "mean_absolute_difference_as_percent_of_the_mean_size": 4.1, "mean_absolute_difference_in_changes_between_members_as_percent_of_their_mean_size": 5.9}}}, {"quantity": "the wurtzite phase's thickness coupling kt², in %", "methods_and_checks": ["DFT, for one domain at 0 K, from structures that the learned potential PET-MAD proposed. Each functional has its own relaxations. This quantity wasn't checked against measurements in GaN."], "members": [{"member": "n = 0 (Ga48N48)", "r²SCAN+rVV10": 1.2, "r²SCAN": 1.0, "PBEsol": 1.0, "LDA": 1.2}, {"member": "n = 4 (Ga44Y4N48)", "r²SCAN+rVV10": 2.6, "r²SCAN": 2.2, "PBEsol": 2.4, "LDA": 2.7}, {"member": "n = 8 (Ga40Y8N48)", "r²SCAN+rVV10": 3.8, "r²SCAN": 3.4, "PBEsol": 3.7, "LDA": 4.0}, {"member": "n = 16 (Ga32Y16N48)", "r²SCAN+rVV10": 8.5, "r²SCAN": 7.8, "PBEsol": 8.6, "LDA": 9.1}], "agreement": {"margin": 0.15, "all methods": {"on_each_member's_sign": {"agree": 4, "disagree": 0}, "on_each_pair's_order": {"agree": 6, "disagree": 0}}, "r²SCAN against r²SCAN+rVV10": {"on_each_member's_sign": {"agree": 4, "disagree": 0}, "on_each_pair's_order": {"agree": 6, "disagree": 0}, "mean_difference": -0.425, "mean_absolute_difference_as_percent_of_the_mean_size": 10.6, "mean_absolute_difference_in_changes_between_members_as_percent_of_their_mean_size": 6.5}, "PBEsol against r²SCAN+rVV10": {"on_each_member's_sign": {"agree": 4, "disagree": 0}, "on_each_pair's_order": {"agree": 6, "disagree": 0}, "mean_difference": -0.1, "mean_absolute_difference_as_percent_of_the_mean_size": 3.7, "mean_absolute_difference_in_changes_between_members_as_percent_of_their_mean_size": 4.3}, "LDA against r²SCAN+rVV10": {"on_each_member's_sign": {"agree": 4, "disagree": 0}, "on_each_pair's_order": {"agree": 6, "disagree": 0}, "mean_difference": 0.225, "mean_absolute_difference_as_percent_of_the_mean_size": 5.6, "mean_absolute_difference_in_changes_between_members_as_percent_of_their_mean_size": 8.2}}}, {"quantity": "the wurtzite phase's C33, in GPa", "methods_and_checks": ["DFT, for one domain at 0 K, from structures that the learned potential PET-MAD proposed. Each functional has its own relaxations. Against measurements, the stiffness of stress-free cells in r²SCAN+rVV10 had errors of −2 to +5% (5 values) in GaN."], "members": [{"member": "n = 0 (Ga48N48)", "r²SCAN+rVV10": 426.0, "r²SCAN": 421.0, "PBEsol": 403.0, "LDA": 431.0}, {"member": "n = 4 (Ga44Y4N48)", "r²SCAN+rVV10": 350.0, "r²SCAN": 347.0, "PBEsol": 331.0, "LDA": 353.0}, {"member": "n = 8 (Ga40Y8N48)", "r²SCAN+rVV10": 301.0, "r²SCAN": 298.0, "PBEsol": 285.0, "LDA": 303.0}, {"member": "n = 16 (Ga32Y16N48)", "r²SCAN+rVV10": 228.0, "r²SCAN": 226.0, "PBEsol": 215.0, "LDA": 228.0}], "agreement": {"margin": 1.5, "all methods": {"on_each_member's_sign": {"agree": 4, "disagree": 0}, "on_each_pair's_order": {"agree": 6, "disagree": 0}}, "r²SCAN against r²SCAN+rVV10": {"on_each_member's_sign": {"agree": 4, "disagree": 0}, "on_each_pair's_order": {"agree": 6, "disagree": 0}, "mean_difference": -3.25, "mean_absolute_difference_as_percent_of_the_mean_size": 1.0, "mean_absolute_difference_in_changes_between_members_as_percent_of_their_mean_size": 1.4}, "PBEsol against r²SCAN+rVV10": {"on_each_member's_sign": {"agree": 4, "disagree": 0}, "on_each_pair's_order": {"agree": 6, "disagree": 0}, "mean_difference": -17.8, "mean_absolute_difference_as_percent_of_the_mean_size": 5.4, "mean_absolute_difference_in_changes_between_members_as_percent_of_their_mean_size": 5.1}, "LDA against r²SCAN+rVV10": {"on_each_member's_sign": {"agree": 4, "disagree": 0}, "on_each_pair's_order": {"agree": 6, "disagree": 0}, "mean_difference": 2.5, "mean_absolute_difference_as_percent_of_the_mean_size": 0.8, "mean_absolute_difference_in_changes_between_members_as_percent_of_their_mean_size": 2.5}}}]}